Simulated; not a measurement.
{"formula": "Y3Ga5O12", "space_group": "Ia-3d", "property": "the elastic constants, and the bulk, shear and Young's moduli, in a hybrid", "method": {"name": "small strains in a hybrid, starting from the crystal as relaxed in r²SCAN0", "program": "dft", "run_in": "r²SCAN0", "as_run": ["The DFT code strained the relaxed crystal in r²SCAN0. Its stresses are corrected for a coarse k-mesh by runs of r²SCAN."], "in_general": "The crystal is strained slightly along each independent direction, in the hybrid that relaxed it and its own magnetic order. Each cell's atoms are relaxed on a coarse k-mesh, and r²SCAN's change of stress on a fine one corrects for that, except in a magnetic or correlated insulator, or where a strain nearly closes r²SCAN's gap. The moduli are Hill's means at 0 K. The DFT code relaxes the crystal and each strained cell's atoms, and gives the stresses. Our own scripts combine them and fit the constants."}, "notes": ["The DFT code strained the relaxed crystal in r²SCAN0. Its stresses are corrected for a coarse k-mesh by runs of r²SCAN."], "values": {"bulk_modulus_in_GPa": 188, "shear_modulus_in_GPa": 97, "Young's_modulus_in_GPa": 248}, "structure": {"cell": {"a": 12.21}, "sites": [["Y", "24c", 0.125, 0, 0.25], ["Ga", "16a", 0, 0, 0], ["Ga", "24d", 0.375, 0, 0.25], ["O", "96h", 0.0278, 0.0549, 0.6499]], "relaxed_in": "r²SCAN0", "starting_structure": "a measured one from the Crystallography Open Database"}, "notes_on_the_results": {"notes": ["Elastic constants in GPa (atoms relaxed under strains of about 1%): C₁₁ = 310, C₁₂ = 126, C₄₄ = 101.", "A polycrystal, by Hill's mean: bulk modulus 188 GPa, shear modulus 97.0 GPa, Young's modulus 248 GPa, Poisson's ratio 0.28.", "Held at the hybrid's lattice and not its own, and with its atoms relaxed, r²SCAN gives a bulk modulus of 190 GPa and a shear modulus of 92.1 GPa."]}, "run_times": {"this_calculation": ["r²SCAN relaxation in a fixed cell for the elastic constants, 3 runs (80 atoms, 3×3×3 k-mesh, 4 steps): 22 to 61 s each on 16 vCPUs, summing to 2.3 min.", "r²SCAN0 relaxation in a fixed cell for the elastic constants, 2 runs (80 atoms, 2 k-points, 3 steps): 33 to 34 s each on 16 vCPUs (AMD EPYC).", "r²SCAN single point for the elastic constants, 2 runs (80 atoms, 2 k-points): 14 s each on 4 vCPUs (AMD EPYC).", "r²SCAN single point for the elastic constants, 2 runs (80 atoms, 3×3×3 k-mesh): 24 to 34 s each on 16 vCPUs (Intel Xeon).", "Together these used 72 vCPU-minutes."]}}